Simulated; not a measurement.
{"formula": "SnSiTe3", "space_group": "C2/m", "property": "band gap", "method": {"name": "HSE06, without phonons or spin–orbit coupling, but for the values that name the coupling", "program": "dft", "known_error": "In our tests on 27 semiconductors to which it gave under 1 eV, HSE06 missed the measured gap by 0.2 eV on average."}, "notes": ["HSE06's band edges were sought on its k-mesh, at points where the ground state's bands lie at or near their edges, and where its own levels pointed to a narrower gap. So a place that symmetry doesn't fix is usually taken from those bands, and is only rough.", "The change that spin–orbit coupling makes to the gap is from HSE06 made self-consistent with it.", "Coordinates of k are in the reciprocal axes of the conventional cell."], "values": {"band_gap_eV": 0.26, "gap_type": "indirect", "valence_top_at": "near k = (0, 0.16, 0.5)", "conduction_bottom_at": "zone-boundary point k = (0, 0, 0.5)", "least_direct_gap_eV": 0.65, "least_direct_gap_at": "zone-boundary point k = (0, 0, 0.5)", "band_gap_with_spin_orbit_eV": 0.24, "least_direct_gap_with_spin_orbit_eV": 0.6}, "structure": {"cell": {"a": 21.13, "b": 4.124, "c": 7.802, "beta": 96.01}, "sites": [["Sn", "4i", 0.2427, 0, 0.2176], ["Si", "4i", 0.4249, 0, 0.4742], ["Te", "4i", 0.1515, 0, 0.5551], ["Te", "4i", 0.3381, 0, 0.9496], ["Te", "4i", 0.4977, 0, 0.7503]], "relaxed_in": "r²SCAN+rVV10", "starting_structure": "a calculated one from the Alexandria database"}, "ground_state": {"method": "r²SCAN+rVV10", "program": "dft", "energy_above_hull_meV_per_atom": 92, "band_gap_eV": 0.08, "band_gap_with_spin_orbit_eV": 0.07, "magnetic_order": "none"}, "notes_on_the_results": {"notes": ["At their nearest, the two edges' k-points lie 0.24 Å⁻¹ apart.", "The coupling changes the ground state's gap by at most a third, and on average narrows its direct gaps by under a third of the least one, so the bands are taken not to be inverted by it.", "The remaining notes are on the crystal's structure and ground state.", "The crystal lies 92 meV per atom above another structure of this formula, one from OQMD in space group P-31m."]}, "run_times": {"this_property": ["HSE06 single point with band energies, 6 runs (10 atoms): from 9 s (15 k-points, bands at 5 k-points) to 29 s (64 k-points, bands at 5 k-points) on 16 vCPUs (AMD EPYC), summing to 2.0 min.", "HSE06+SOC single point with band energies, 2 runs (10 atoms, 36 k-points): 2.5 min (bands at 3 k-points) and 4.4 min (bands at 5 k-points) on 32 vCPUs (Intel Xeon).", "Together these used 4.2 vCPU-hours."]}}